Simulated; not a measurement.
{"formula": "AgMgAlCl6", "space_group": "P-31c", "property": "refractive index and optical absorption", "method": {"name": "r²SCAN by independent particles, moved to HSE06's gap, without excitons, local fields, phonons or spin–orbit coupling", "program": "dft", "known_error": "In our tests on 54 crystals with direct gaps over 1.2 eV, it missed the refractive index measured below the gap by 3% on average, while Abbe numbers were about a quarter too high, and absorption near the edge was often only half the measured."}, "notes": ["The onsets rest on HSE06's gap, which is too narrow in such halides, and leave out excitons, which lower a real edge and so take back part of that error. In our tests on five, that gap lay from 1.5 eV under the measured edge of absorption to 0.3 above it.", "The remaining notes are on the crystal's structure and ground state.", "r²SCAN puts Cu's and Ag's filled d levels too high, so such a compound's gap is typically 1 to 2 eV too narrow, and can close."], "values": {"refractive_index_at_long_wavelengths": 1.79, "electronic_permittivity": 3.22, "refractive_index_at_589_nm": 1.82, "birefringence_at_long_wavelengths": 0.003, "birefringence_at_589_nm": 0.002, "abbe_number": 44, "onset_of_direct_absorption_at_1_per_μm_eV": 5.31, "onset_above_band_gap_eV": 0.65, "onset_of_direct_absorption_at_10_per_μm_eV": 5.96, "direct_absorption_at_589_nm_per_μm": 0, "efficiency_of_an_ideal_solar_cell_0.5_μm_thick_by_direct_absorption_percent": 0.0}, "structure": {"cell": {"a": 6.235, "c": 11.877}, "sites": [["Ag", "2b", 0, 0, 0], ["Mg", "2c", "1/3", "2/3", 0.25], ["Al", "2d", "2/3", "1/3", 0.25], ["Cl", "12i", 0.0191, 0.37, 0.6363]], "relaxed_in": "r²SCAN", "starting_structure": "a calculated one from the Alexandria database"}, "ground_state": {"method": "r²SCAN", "program": "dft", "energy_above_hull_meV_per_atom": 29, "magnetic_order": "none"}, "notes_on_the_results": {"notes": ["Every transition is moved up by 0.93 eV, which makes the least direct gap 4.68 eV, as in HSE06. That is also its band gap, to within 0.02 eV.", "The transition across r²SCAN's least direct gap, at Γ, is forbidden or nearly so: its Kane energy 2|p|²/m is under 0.01 eV. The first transition at that point whose mean Kane energy is 1 eV or more lies 1.00 eV higher.", "Direct absorption that is under 1 per μm, but can still matter in a thick piece, begins at the least direct gap of 4.68 eV.", "The polarisations' onsets lie close together: their spread, from where one reaches 1 per μm to where all do, is 0.01 eV.", "Up to 12 eV, the mean ε₂, smoothed by 0.1 eV, has peaks of 1.1 at 6.2 eV, 3.2 at 8.2 eV and 5.7 at 11.0 eV."]}, "run_times": {"this_property": ["HSE06 single point with band energies (18 atoms, 18 k-points, bands at 3 k-points): 29 s on 16 vCPUs (Intel Xeon).", "r²SCAN single point with independent-particle optics (18 atoms, 48 k-points, 149 bands, k·p interpolation between the k-points): 41 s on 4 vCPUs (Intel Xeon).", "r²SCAN single point with independent-particle optics (18 atoms, 48 k-points, 1 k-point for the optics, 39 empty bands): 14 s on 4 vCPUs (Intel Xeon).", "Together these used 11 vCPU-minutes."]}}